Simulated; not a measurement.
{"formula": "Sr2Mg4AlSn3", "space_group": "P-4m2", "property": "Bader charges", "method": {"name": "r²SCAN, with Bader's analysis of the density", "program": "our DFT code", "known_error": "In our tests on over 100 crystals, our DFT code's and VASP's mean charges of an element differed by 0.01 e in the median, and by about 0.3 e at most, in perchlorates, where our DFT code's match a calculation with all the electrons."}, "notes": ["Sites are numbered by element in the order of the structure's list, and are given only where an element's atoms differ by 0.05 e or more.", "A Bader charge is not an oxidation state: in a salt it's usually smaller, and in an alloy it also counts how the atoms share the space.", "Our own script averages the atoms' charges, and gives any maximum of the density on a bond between two like atoms of a non-metal or metalloid to those atoms.", "Electrons between the atoms, as in an electride, count as an atom's unless the density has a maximum there.", "The values leave out spin–orbit coupling."], "values": {"mean_charges_e": {"Sr": 1.38, "Mg": 1.43, "Al": -1.18, "Sn": -2.44}, "charges_of_unlike_sites_e": {"Mg1": 1.48, "Mg2": 1.47, "Mg3": 1.39, "Sn1": -1.79, "Sn2": -2.76}, "mean_basin_volumes_Å3": {"Sr": 22.1, "Mg": 8.2, "Al": 36.4, "Sn": 52.5}}, "structure": {"cell": {"a": 4.691, "c": 12.323}, "sites": [["Sr", "2g", 0, 0.5, 0.2544], ["Mg", "1a", 0, 0, 0], ["Mg", "1b", 0.5, 0.5, 0], ["Mg", "2g", 0, 0.5, 0.6341], ["Al", "1c", 0.5, 0.5, 0.5], ["Sn", "1d", 0, 0, 0.5], ["Sn", "2g", 0, 0.5, 0.8598]], "relaxed_in": "r²SCAN", "starting_structure": "a calculated one from the Alexandria database"}, "ground_state": {"method": "r²SCAN", "program": "our DFT code", "energy_above_hull_meV_per_atom": 57, "magnetic_order": "none"}, "run_times": {"this_property": ["Our DFT code, r²SCAN single point with Bader charges (10 atoms, 324 k-points): 21 s on 4 vCPUs (AMD EPYC)."]}}